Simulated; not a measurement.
{"formula": "HgNpCl3", "space_group": "P-1", "property": "band gap", "method": {"name": "HSE06, without phonons or spin–orbit coupling", "program": "dft", "known_error": "We have no test on such magnets, and in our tests on four magnetic dioxides of actinides HSE06 missed the measured gap by 0.3 eV on average."}, "notes": ["Whether the gap is direct is judged in the zone of the magnetic cell, which is twice as large as the crystal's primitive cell and folds its bands.", "Spin–orbit coupling, which is left out, splits a partly filled f shell, and may change this gap markedly.", "The remaining notes are on the crystal's structure and ground state.", "A partly filled 5f shell has several states in r²SCAN, and a calculation can end in one that is up to 0.1 eV per atom above the lowest, with another gap and another ranking of the magnetic orders.", "The ground state's moments on neptunium are the spins alone, without the orbital moments that spin–orbit coupling brings. The real moments on neptunium, and their order, may be quite different, or they may vanish.", "r²SCAN puts the filled 5f levels of neptunium too high and the empty ones too low, so the real gap may be much wider than r²SCAN's, as it was by 1.5 to 2 eV in our tests of three dioxides.", "r²SCAN+rVV10 can choose the wrong magnetic order, or give one to a crystal that really has none."], "caution": "The crystal's structure or ground state is in some doubt; see the notes after the results.", "values": {"band_gap_eV": 2.84, "gap_type": "indirect", "least_direct_gap_eV": 2.92, "band_gap_with_spin_orbit_eV": null}, "structure": {"cell": {"a": 6.952, "b": 7.214, "c": 7.909, "alpha": 86.68, "beta": 124.12, "gamma": 112.12}, "sites": [["Hg", "2i", 0.2435, 0.4814, 0.0115], ["Np", "2i", 0.1497, 0.8113, 0.4644], ["Cl", "2i", 0.2315, 0.4616, 0.4992], ["Cl", "2i", 0.2319, 0.0504, 0.7727], ["Cl", "2i", 0.321, 0.0339, 0.249]], "relaxed_in": "r²SCAN+rVV10", "starting_structure": "a calculated one from the Alexandria database"}, "ground_state": {"method": "r²SCAN+rVV10", "program": "dft", "energy_above_hull_meV_per_atom": 161, "band_gap_eV": 1.82, "band_gap_with_spin_orbit_eV": 1.6, "magnetic_order": "antiferromagnetic"}, "notes_on_the_results": {"notes": ["HSE06 with spin–orbit coupling isn't set up here for magnets. The change that the coupling makes in r²SCAN+rVV10 would leave a gap of 2.62 eV, but what it does to this partly filled shell there needn't hold in HSE06.", "The remaining notes are on the crystal's structure and ground state.", "The crystal's relaxation moved far from the starting structure.", "The crystal's strongest bonds, judged by their lengths, formed layers before its relaxation, and now form a three-dimensional network."]}, "run_times": {"this_property": ["HSE06 single point with band energies, 2 runs (20 atoms, 12 k-points, bands at 7 k-points, spin-polarised): 52 to 60 min each on 16 vCPUs (Intel Xeon).", "PBEsol+U single point, with its SCF unconverged (20 atoms, 6 k-points, spin-polarised): 3.6 min on 4 vCPUs (Intel Xeon).", "PBEsol+U single point, 2 runs (20 atoms, 6 k-points, spin-polarised): 31 s to 9.4 min each on 4 vCPUs (Intel Xeon).", "PBEsol+U search for the lowest filling of the orbitals (20 atoms, 6 k-points, spin-polarised, light settings): 7.7 min on 4 vCPUs (Intel Xeon).", "Together these used 31 vCPU-hours."]}}